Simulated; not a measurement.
{"formula": "Cs3OF", "space_group": "P2_1/m", "property": "refractive index and optical absorption", "method": {"name": "r²SCAN+rVV10 by independent particles, moved to HSE06's gap, without excitons, local fields, phonons or spin–orbit coupling", "program": "dft", "known_error": "In our tests on 54 crystals with direct gaps over 1.2 eV, it missed the refractive index measured below the gap by 3% on average, while Abbe numbers were about a quarter too high, and absorption near the edge was often only half the measured."}, "notes": ["Local fields would lower the index and the absorption most for light polarised perpendicular to its layers. In our tests on four layered semiconductors, that index less the one within the layers was 0.2 to 0.6 too high, so a large birefringence may be half the real one, and a small one many times too small or of the wrong sign.", "The onsets share the error of HSE06's gap. In our tests on 150 semiconductors to which it gave 1 to 4 eV, HSE06 missed the measured gap by 0.3 eV on average, and was up to about 1 eV too narrow in ionic ones.", "The remaining notes are on the crystal's structure and ground state.", "The gap in r²SCAN+rVV10 is typically 20 to 30% too narrow, by our tests."], "structure": {"cell": {"a": 7.508, "b": 4.283, "c": 9.25, "beta": 90.12}, "sites": [["Cs", "2e", 0.0896, 0.25, 0.3393], ["Cs", "2e", 0.4137, 0.25, 0.6762], ["Cs", "2e", 0.7773, 0.25, 0.0039], ["O", "2e", 0.0915, 0.25, 0.7739], ["F", "2e", 0.4229, 0.25, 0.1762]], "relaxed_in": "r²SCAN+rVV10", "starting_structure": "a calculated one from the Alexandria database"}, "values": {"refractive_index_at_long_wavelengths": 1.82, "electronic_permittivity": 3.31, "refractive_index_at_589_nm": 1.91, "refractive_index_at_589_nm_by_polarisation": {"nearly perpendicular to the ab plane": 1.82, "along b": 1.89, "at 10° from a": 2.01}, "birefringence_at_long_wavelengths": 0.132, "birefringence_at_589_nm": 0.192, "abbe_number": null, "onset_of_direct_absorption_at_1_per_μm_eV": 2.94, "onset_above_band_gap_eV": 0.34, "onset_of_direct_absorption_at_10_per_μm_eV": 3.54, "direct_absorption_at_589_nm_per_μm": 0, "efficiency_of_an_ideal_solar_cell_0.5_μm_thick_by_direct_absorption_percent": 4.9}, "ground_state": {"method": "r²SCAN+rVV10", "program": "dft", "energy_above_hull_meV_per_atom": 38, "magnetic_order": "none"}, "notes_on_the_results": {"notes": ["Every transition is moved up by 0.78 eV, which makes the least direct gap 2.73 eV, as in HSE06. The band gap in HSE06 is 2.60 eV, and without phonons nothing is absorbed between the two.", "The transition across r²SCAN+rVV10's least direct gap, at Γ, is forbidden or nearly so: its Kane energy 2|p|²/m is under 0.01 eV. No transition at that point up to 3.0 eV higher has a mean Kane energy of 1 eV.", "Some polarisation reaches 1 per μm at 2.89 eV, and at 3.24 eV all of them do, a spread of 0.35 eV. The first polarisation lies at 15° from a and the last at 16° from c, 89° apart.", "Up to 10 eV, the mean ε₂, smoothed by 0.1 eV, has peaks of 3.6 at 3.9 eV, 2.2 at 5.1 eV, 2.2 at 7.5 eV and 1.6 at 8.5 eV.", "The mean index rises by 0.0888 from 656 to 486 nm, for an Abbe number of 10.2, which doesn't count, since the crystal absorbs at or near those wavelengths.", "Sunlight (AM1.5G) offers 5.1 mA/cm² above the band gap of 2.60 eV, of which a film 500 nm thick on a mirror, with no reflection at its front, absorbs 2.3 by direct transitions. With only the radiative loss of a perfect absorber with that gap, a film's efficiency would be 4.9%."]}, "run_times": {"this_property": ["HSE06 single point with band energies (10 atoms, 36 k-points, bands at 5 k-points): 13 s on 16 vCPUs (Intel Xeon).", "r²SCAN+rVV10 single point with independent-particle optics (10 atoms, 60 k-points, 30-point k-mesh for the optics, 93 bands, k·p interpolation between the k-points): 46 s on 4 vCPUs (Intel Xeon).", "r²SCAN+rVV10 single point with independent-particle optics (10 atoms, 60 k-points, 1 k-point for the optics, 20 empty bands): 30 s on 4 vCPUs (Intel Xeon).", "Together these used 8.5 vCPU-minutes."]}}